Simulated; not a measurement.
{"formula": "Au5Ge2Sb2", "space_group": "C2/m", "property": "Mössbauer parameters", "of": {"nucleus": "121Sb"}, "method": {"name": "r²SCAN", "program": "dft", "known_error": "In our tests its isomer shifts missed 16 measured ones by 0.5 mm/s on average, and its quadrupole couplings missed 83 measured ones of various elements, three of them Sb's, by 10% in the median."}, "notes": ["The parameters are for atoms at rest. Velocities are for the γ ray of 37.13 keV. The coupling is eQVzz, for the ground level's tabulated quadrupole moment Q of −543 mb (Stone, IAEA, INDC(NDS)-0833, 2021).", "The isomer shift is against InSb, from the density at the nucleus by a straight line that is fitted to the measured shifts of 16 sites. In our tests that line put InSb itself at +0.47 mm/s, and not at zero. How well it ranks similar crystals hasn't been tested.", "Spin–orbit coupling is left out, which can move the gradients at and beside Au and Sb. In our tests it moved some heavy elements' by next to nothing, and Bi's in Bi₂Se₃ by over half."], "structure": {"cell": {"a": 12.621, "b": 4.194, "c": 8.942, "beta": 120.76}, "sites": [["Au", "2a", 0, 0, 0], ["Au", "4i", 0.0849, 0, 0.7638], ["Au", "4i", 0.3799, 0, 0.6506], ["Ge", "4i", 0.1365, 0, 0.5246], ["Sb", "4i", 0.3429, 0, 0.9393]], "relaxed_in": "r²SCAN", "starting_structure": "a calculated one from the Alexandria database"}, "values": {"sites": {"Sb": {"isomer_shift_mm_per_s": -2.43, "quadrupole_coupling_mm_per_s": -4.9, "Vzz_1e21_V_per_m2": 11.2, "asymmetry": 0.15, "Vzz_axis": "at 69° to its shortest bond (to Au)"}}}, "ground_state": {"method": "r²SCAN", "program": "dft", "energy_above_hull_meV_per_atom": 129, "magnetic_order": "none"}, "notes_on_the_results": {"notes": ["By Löwdin's projections, Sb's valence shell holds 1.84 s and 3.43 p electrons, of which the p orbital along the axis of Vzz holds 1.08 electrons, and the two across it 1.17 each on average. These counts move charge from anions to cations, so they compare only between sites with like neighbours, and to about 0.03 electron. In our tests an imbalance of under 0.2 electron followed the gradient poorly. In a few test crystals an s electron was worth about −19 mm/s of shift, and a p electron +1."]}, "run_times": {"this_property": ["r²SCAN single point with electric field gradients, 2 runs (9 atoms): 35 s (945 k-points) and 69 s (2,112 k-points) on 16 vCPUs (Intel Xeon).", "r²SCAN single point (9 atoms, 450 k-points): 26 s on 16 vCPUs (Intel Xeon).", "Together these used 35 vCPU-minutes."]}}